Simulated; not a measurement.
{"formula": "ZrMoP", "space_group": "P-62m", "property": "surface energy and work function", "of": {"face": "(1 1 -2 0)", "terminations": ["Mo, with 2 Zr at 0.35 Å beneath it as cut", "2 Mo, with 3 P at 0.87 Å beneath it as cut"]}, "method": {"name": "r²SCAN on a slab", "program": "dft", "known_error": "In our r²SCAN tests, work functions were 0.2 eV too low on average and up to 0.7 (37 faces of 16 crystals), and five elements' mean surface energies within 21% of measurement; compounds' are untested."}, "notes": ["The surface stress is rough: in our test on one face of a metal, it went from 0.8 to 1.9 N/m with the mesh and the thickness.", "The cut breaks 24.2 Zr–Mo (2.95 to 2.99 Å), 12.1 Zr–P (2.73 to 2.80 Å), 9.7 Mo–P (2.64 Å) and 9.7 Zr–Zr (3.66 Å) bonds per nm², for the two new faces together.", "The slab's two sides differ, so its energy and stress are their means, and any pair of numbers is in the order of the terminations.", "The slab is bare and stoichiometric. A learned potential (PET-OMat) chose its cut and starting positions, from which r²SCAN relaxed it, with its middle held. A reconstruction may have been missed, and no other thickness was tried."], "structure": {"cell": {"a": 6.938, "c": 3.445}, "sites": [["Zr", "3f", 0.4034, 0, 0], ["Mo", "3g", 0.7485, 0, 0.5], ["P", "1a", 0, 0, 0], ["P", "2d", "1/3", "2/3", 0.5]], "relaxed_in": "r²SCAN", "starting_structure": "a calculated one from the Materials Project", "slab": {"atoms": 27, "thickness_A": 10.4, "surface_cell": {"a": 3.45, "b": 12.02, "gamma": 90.0}}}, "values": {"mean_surface_energy_J_per_m2": 2.51, "work_function_eV": [3.92, 3.71], "mean_tensile_surface_stress_averaged_over_directions_N_per_m": 1.7, "outer_atoms_move_out_from_slab_middle_A": [{"Mo": -0.03}, {"Mo": -0.16}]}, "ground_state": {"method": "r²SCAN", "program": "dft", "energy_above_hull_meV_per_atom": 0, "magnetic_order": "none"}, "notes_on_the_results": {"notes": ["Another cut of this face gives 2.56 J/m², as the mean of its two sides."]}, "run_times": {"this_property": ["The learned potential PET-OMat, first guess at the structure, which DFT may not use (9 atoms): 9 s on 4 vCPUs (AMD EPYC).", "The learned potential PET-OMat, screening and relaxations of candidate slabs, 4 runs (at most 112 atoms): from 22 s (1 face) to 2.6 min (9 faces) on 16 vCPUs, summing to 4.8 min.", "r²SCAN relaxation in a fixed cell, 4 runs (cell with vacuum): from 22 s (27 atoms, 33 k-points, 5 steps) to 2.8 min (54 atoms, 22 k-points, 6 steps) on 16 vCPUs (AMD EPYC), summing to 4.6 min.", "r²SCAN single point, 5 runs: from 21 s (27 atoms, 64 k-points, cell with vacuum) to 2.4 min (54 atoms, 48 k-points, cell with vacuum) on 16 vCPUs (AMD EPYC), summing to 5.4 min.", "r²SCAN single point, 3 runs (9 atoms): from 32 s (1,216 k-points) to 93 s (1,520 k-points) on 4 vCPUs (AMD EPYC), summing to 3.5 min.", "Together these used 4.2 vCPU-hours.", "These runs were for 4 cuts of its faces together."]}}